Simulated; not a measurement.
{"formula": "CuZnF4", "space_group": "C2/c", "property": "relaxed structure and formation energy", "method": {"name": "r²SCAN+U (U = 3 eV on Cu)", "program": "dft", "known_error": "On oxides, oxysalts and halides of mono- and divalent Cu in our tests, each left out of the fit of its elements' energies, it missed measured formation enthalpies by 0.02 eV per atom on average. Its competing phases and elements may have used one too. Put on one zero, their energies agreed within 0.13 meV per atom in nine of ten, but about one magnetic run in fifty ended in another state."}, "notes": ["A learned potential took the relaxation's first steps, and DFT finished it. No distortion of lower symmetry was looked for, except any that an order of spins or orbitals brings, so the crystal may be unstable against one.", "The hull is built from a list of measured and predicted phases of these elements, in the same method. Most of those were relaxed by a learned potential and then loosely by DFT, which in a few left the potential's cell as it was.", "The energies of the metals with a U, and of O₂, F₂ and Cl₂, each have a shift that is fitted to measured formation enthalpies.", "A label such as F1 counts that element's sites, in the structure's order.", "The formation energy is relative to Cu's fitted energy, hcp Zn and F₂'s fitted energy.", "The relaxed crystal is itself among the listed phases, one from the Materials Project.", "Its gap is called direct or indirect in the zone of the magnetic cell, which is twice as large as the crystal's primitive cell and folds its bands.", "In our tests on five chlorides and bromides, the gap in r²SCAN with a U was up to 1.5 eV too narrow. We have tested no fluoride, whose gap may be several eV too narrow.", "r²SCAN+U can choose the wrong magnetic order, or give one to a crystal that really has none."], "caution": "Some of these results are doubtful; see the notes after them.", "values": {"formation_energy_eV_per_atom": -2.208, "energy_above_hull_meV_per_atom": 34, "band_gap_eV": 3.34, "gap_is_direct": false, "least_direct_gap_eV": 3.43, "density_g_per_cm3": 5.01, "volume_Å3_per_atom": 11.32, "magnetic_order": "antiferromagnetic", "kind_of_order_is_decided_in_this_method": true, "net_moment_μB_per_formula_unit": 0.0, "dimensions_of_bonding": 3, "is_polar": false, "nearest_neighbours_Å": {"Cu–F": 1.91, "Zn–F": 1.95}, "neighbours": {"Cu": "6 F (4 at 1.91 and 2 at 2.57 Å) [CuF₄ square, angles 86 to 94°; 2 more F at 2.84 Å]", "Zn": "6 F (2 at 1.95, 2 at 2.03 and 2 at 2.15 Å) [ZnF₆ octahedron, uneven bonds, angles 77 to 117°]", "F1": "1 Cu at 1.91 Å and 2 Zn at 2.03 and 2.15 Å", "F2": "2 Cu at 1.91 and 2.57 Å and 1 Zn at 1.95 Å"}, "shortest_distances_of_other_pairs_Å": {"Zn–Zn": 3.28, "Cu–Zn": 3.41, "Cu–Cu": 3.69}, "lowest_mixture_of_other_formulas": [{"formula": "CuF2", "space_group": "P2_1/c", "share_of_atoms": 0.5, "formation_energy_eV_per_atom": -1.878, "structure_is_from": "the Materials Project"}, {"formula": "ZnF2", "space_group": "P4_2/mnm", "share_of_atoms": 0.5, "formation_energy_eV_per_atom": -2.605, "structure_is_from": "the Materials Project"}], "energy_above_that_mixture_meV_per_atom": 34}, "structure": {"cell": {"a": 10.909, "b": 5.51, "c": 4.904, "beta": 112.86}, "sites": [["Cu", "4c", 0.25, 0.25, 0], ["Zn", "4e", 0, 0.1983, 0.25], ["F", "8f", 0.1077, 0.1052, 0.6779], ["F", "8f", 0.1357, 0.3842, 0.1736]], "relaxed_in": "r²SCAN+U (U = 3 eV on Cu)", "before_relaxation": {"source": "a calculated one from the Alexandria database", "space_group": "C2/c", "cell": {"a": 10.996, "b": 5.809, "c": 4.985, "beta": 112.69}, "sites": [["Cu", "4c", 0.25, 0.25, 0], ["Zn", "4e", 0, 0.1879, 0.25], ["F", "8f", 0.1088, 0.1062, 0.6806], ["F", "8f", 0.1335, 0.3715, 0.1686]]}}, "notes_on_the_results": {"notes": ["Another structure of this formula, one from the Materials Project in space group Ibam, lies 14 meV per atom above the crystal.", "Occupations of the d shells' natural orbitals, out of 1 for each spin, with U = 3 eV on Cu: Cu, majority 1.00 × 2, 0.99 × 3 and minority 1.00 × 2, 0.99 × 2, 0.22.", "The electrons with a U may settle in several states, and this is the lowest that a search found in this cell."]}, "run_times": {"relaxation_and_ground_state": ["The learned potential PET-MAD, first guess at the structure, which DFT may not use (12 atoms): 12 s on 4 vCPUs (AMD EPYC).", "r²SCAN+U single point, 12 runs: from 7 s (12 atoms, 72 k-points, light settings) to 24 s (24 atoms, 32 k-points, spin-polarised, light settings) on 4 vCPUs (AMD EPYC), summing to 3.0 min.", "r²SCAN+U single point, 4 runs (spin-polarised): from 11 s (24 atoms, 32 k-points, light settings) to 23 s (12 atoms, 300 k-points) on 16 vCPUs (AMD EPYC), summing to 70 s.", "r²SCAN+U search for the lowest filling of the orbitals, 2 runs (spin-polarised, light settings): 13 s (24 atoms, 12 k-points) and 43 s (12 atoms, 24 k-points) on 4 vCPUs (AMD EPYC).", "r²SCAN+U relaxation (12 atoms, 72 k-points, spin-polarised, 6 steps): 13 s on 16 vCPUs (AMD EPYC).", "r²SCAN+U single point with band energies, 2 runs (24 atoms, 150 k-points, spin-polarised): 21 s (bands at 15 k-points) and 35 s (bands at 94 k-points) on 16 vCPUs (AMD EPYC).", "Together these used 54 vCPU-minutes."]}}